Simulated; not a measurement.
{"material": "amorphous Fe₇₁B₂₉", "nominal_atomic_percent": {"B": 29.0, "Fe": 71.0}, "how_its_cells_were_made": "The learned potential PET-OMat-S 1.0 cooled 4 melts of about 100 atoms (starting temperature 2500 K) at 68 to 70 K/ps, with its pressure corrected to DFT's, to 45% of their starting temperature, and then to 300 K in a few ps. VASP, in r²SCAN at one k-point, with collinear spin from a ferromagnetic start, then relaxed each glass's atoms and volume at 0 K. So fast a quench leaves more disorder than a real glass has, and the composition may really crystallise or unmix.", "cell": "Number 4 of 4. One cell's values scatter about the glass's.", "atoms_in_the_cell": {"B": 30, "Fe": 73}, "structure": {"method": "A learned potential's quench, relaxed in r²SCAN by VASP.", "cubic_cell_side_angstrom": 10.052, "positions_angstrom": {"B": [[8.07, 9.08, 2.66], [8.91, 5.31, 3.99], [4.0, 6.18, 2.6], [4.05, 9.35, 6.46], [2.51, 9.59, 7.27], [9.48, 6.77, 6.9], [5.77, 3.4, 1.71], [0.58, 7.02, 1.74], [6.21, 0.05, 9.08], [4.78, 2.88, 8.9], [7.43, 0.06, 7.85], [7.28, 3.13, 6.27], [9.36, 3.05, 1.87], [9.75, 2.17, 8.57], [2.1, 4.61, 7.68], [3.3, 1.92, 9.4], [7.17, 0.51, 3.08], [4.95, 5.12, 5.34], [9.35, 7.5, 8.56], [0.74, 0.32, 1.97], [4.93, 7.58, 1.99], [2.17, 6.3, 8.48], [1.01, 9.92, 0.21], [0.13, 7.96, 5.56], [6.58, 3.17, 3.31], [6.77, 8.13, 5.43], [7.17, 5.68, 0.2], [1.49, 2.1, 4.92], [0.96, 3.47, 1.16], [9.77, 2.01, 4.87]], "Fe": [[3.78, 3.31, 1.05], [4.33, 0.12, 4.48], [7.87, 1.45, 9.44], [2.38, 1.33, 1.12], [6.42, 6.32, 6.38], [6.08, 8.86, 3.45], [3.3, 6.97, 0.57], [4.36, 0.57, 8.06], [2.44, 4.74, 2.48], [3.75, 5.83, 6.94], [5.66, 4.25, 7.33], [7.62, 8.5, 9.34], [6.91, 10.0, 1.14], [0.19, 5.39, 8.31], [9.33, 8.94, 1.03], [2.02, 0.3, 3.66], [8.27, 3.51, 7.98], [6.28, 1.89, 7.68], [3.43, 8.02, 3.34], [9.01, 4.03, 0.06], [8.67, 1.39, 6.78], [4.71, 7.73, 5.45], [0.84, 4.18, 4.57], [2.27, 8.46, 5.41], [1.58, 1.05, 8.35], [5.85, 6.49, 3.68], [6.89, 7.44, 1.38], [9.99, 1.62, 0.53], [7.34, 1.74, 4.69], [5.26, 5.49, 1.17], [3.32, 2.92, 7.58], [5.57, 6.36, 8.95], [1.32, 5.99, 6.23], [1.44, 5.35, 0.32], [5.89, 8.4, 7.58], [4.78, 4.29, 3.37], [6.89, 4.52, 4.81], [2.93, 1.19, 6.02], [0.16, 8.82, 3.49], [9.06, 6.5, 0.38], [0.99, 8.15, 7.49], [8.68, 7.05, 2.8], [3.05, 3.89, 5.55], [3.69, 4.79, 9.19], [0.55, 0.15, 5.93], [8.72, 3.34, 3.72], [7.85, 5.94, 8.31], [8.92, 4.76, 6.1], [5.35, 1.58, 2.79], [5.2, 2.62, 5.35], [9.14, 0.95, 2.91], [0.77, 3.01, 6.81], [1.05, 7.73, 9.78], [8.29, 9.47, 4.73], [5.11, 8.55, 10.04], [7.51, 2.27, 1.64], [1.52, 3.22, 9.29], [4.17, 9.7, 1.87], [2.94, 9.57, 9.63], [9.59, 9.85, 8.67], [5.18, 1.38, 0.27], [8.42, 6.89, 5.13], [3.49, 7.86, 8.03], [3.24, 2.39, 3.6], [0.91, 6.61, 3.87], [6.19, 0.05, 6.01], [8.39, 8.55, 6.9], [3.19, 5.98, 4.48], [10.03, 4.98, 2.27], [7.47, 4.86, 2.15], [0.97, 2.44, 2.88], [1.87, 8.72, 1.74], [6.43, 3.76, 9.77]]}}, "density": {"method": "The volume that VASP's r²SCAN gave after the learned potential's quench.", "known_error": "Against 31 measured amorphous metals it was 3% high on average, and its root-mean-square error in a change was 9%.", "g_per_cm3": 7.2}}